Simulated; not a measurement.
{"formula": "Am(OH)2Cl", "space_group": "P2_1/m", "property": "altermagnetism and spin splitting", "method": {"name": "r²SCAN", "program": "dft", "known_error": "Its classing of a given order agreed with a second analysis for all 137 antiferromagnets in our tests, so it is as sure as the calculated order and structure."}, "notes": ["The values leave out spin–orbit coupling.", "The remaining notes are on the crystal's structure and ground state.", "Nearly all the compounds of Am from which the hull is built are copies of like elements' compounds, so a missing competing phase is likelier than usual.", "A partly filled 5f shell has several states in r²SCAN, and a calculation can end in one that is up to 0.1 eV per atom above the lowest, with another gap and another ranking of the magnetic orders. In our tests against measurement, r²SCAN bound trivalent americium too weakly, by about 0.8 eV for each Am atom, and tetravalent by 0.4. So it can make americium divalent where it really isn't.", "The moments on americium are the spins alone, without the orbital moment. In trivalent americium, the usual kind, the orbital moment cancels the spin, so americium may really have no moment.", "r²SCAN puts the filled 5f levels of americium too high and the empty ones too low, so the real gap may be much wider than r²SCAN's, as it was by 1.5 to 2 eV in our tests of three dioxides.", "With spin–orbit coupling a gap in r²SCAN is usually too narrow, so it needn't be nearer the real one than the gap without.", "r²SCAN can choose the wrong magnetic order, or give one to a crystal that really has none."], "structure": {"cell": {"a": 6.155, "b": 3.88, "c": 6.866, "beta": 113.68}, "sites": [["Am", "2e", 0.1845, 0.25, 0.3651], ["O", "2e", 0.082, 0.25, 0.6692], ["O", "2e", 0.6055, 0.25, 0.4263], ["H", "2e", 0.2099, 0.25, 0.8091], ["H", "2e", 0.6121, 0.25, 0.2881], ["Cl", "2e", 0.7417, 0.25, 0.9384]], "relaxed_in": "r²SCAN", "starting_structure": "a guess, made by putting other elements into another crystal's structure, with its cell estimated from like compounds, by learned potentials and a fit to DFT's volumes"}, "values": {"is_altermagnet": false, "largest_spin_moment_within_a_sphere_μB": 5.52}, "ground_state": {"method": "r²SCAN", "program": "dft", "energy_above_hull_meV_per_atom": 0, "magnetic_order": "antiferromagnetic"}, "notes_on_the_results": {"notes": ["In the calculated order, spins are parallel out to 3.97 Å, and opposed in all of the Am–Am pairs at 4.06 Å and in none at 4.99 Å. The real crystal's pattern can be another.", "It isn't an altermagnet, since a translation takes one spin's atoms to the other's, which makes the two spins' bands the same at every k-point. None of the orders that were searched is one."]}}